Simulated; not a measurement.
{"formula": "GdRuSi", "space_group": "P4/nmm", "property": "Mössbauer parameters", "of": {"nucleus": "155Gd"}, "method": {"name": "r²SCAN", "program": "dft", "known_error": "In our tests its isomer shifts missed 17 measured ones by 0.02 mm/s on average, of a range of 0.7."}, "notes": ["The parameters are for atoms at rest. Velocities are for the γ ray of 86.5 keV. The coupling is eQVzz, for the ground level's tabulated quadrupole moment Q of +1270 mb (Stone, IAEA, INDC(NDS)-0833, 2021).", "The isomer shift is against a source in SmPd₃, from the density at the nucleus by a straight line that is fitted to the measured shifts of 17 sites. Thirteen of those sites are in closely related silicides, and none is in an oxide. In our tests on three metals, Vzz was 0.4 to 1.6 times the measured one.", "Spin–orbit coupling is left out, which can move the gradients at and beside Gd. In our tests it moved some heavy elements' by next to nothing, and Bi's in Bi₂Se₃ by over half.", "The gradients are those of the magnetic state, whose order, uneven filling of the orbitals or slight distortion can give a site a gradient or an asymmetry that the structure's symmetry forbids.", "The remaining notes are on the crystal's structure and ground state.", "r²SCAN can choose the wrong magnetic order in a metal."], "caution": "The crystal's structure or ground state is in some doubt; see the notes after the results.", "values": {"sites": {"Gd": {"isomer_shift_mm_per_s": 0.37, "quadrupole_coupling_mm_per_s": -2.87, "Vzz_1e21_V_per_m2": -6.51, "asymmetry": 0, "Vzz_axis": "along c (towards a neighbouring Si)"}}}, "structure": {"origin_choice": 2, "cell": {"a": 4.185, "c": 6.72}, "sites": [["Gd", "2c", 0.25, 0.25, 0.3225], ["Ru", "2a", 0.75, 0.25, 0], ["Si", "2c", 0.25, 0.25, 0.8212]], "relaxed_in": "r²SCAN", "starting_structure": "a measured one from the Crystallography Open Database"}, "ground_state": {"method": "r²SCAN", "program": "dft", "energy_above_hull_meV_per_atom": 0, "magnetic_order": "ferromagnetic"}, "notes_on_the_results": {"notes": ["No hyperfine field is given, since in our tests at Eu and Gd its contact part was 3 to 8 times the whole measured field.", "The remaining notes are on the crystal's structure and ground state.", "Learned potentials relaxed some other structures of this formula and put them higher, and DFT didn't calculate them, so one may still be lower."]}, "run_times": {"this_property": ["r²SCAN single point with electric field gradients, 2 runs (6 atoms, spin-polarised): 32 s (1,536 k-points) and 48 s (3,388 k-points) on 16 vCPUs (AMD EPYC)."]}}